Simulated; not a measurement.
{"formula": "Tl2Hg2PdCl8", "space_group": "C2/m", "property": "Seebeck coefficient against doping and temperature", "of": {"carriers": "holes"}, "method": {"name": "Boltzmann equation at a constant relaxation time, on HSE06's bands with spin–orbit coupling, as our own script fitted them to its levels and r²SCAN's", "program": "The DFT code and BoltzTraP2 26.3.1", "known_error": "In our only tests with gaps over 1 eV in r²SCAN, on three oxides and TiCoSb, whose gaps reach 2.2 eV, it fell short of all 14 measured coefficients, typically by a third. Our checks add no k-points between the lines that a note describes, so a value can occasionally be off by several times what they show, above all where many bands cross near an edge, as in a supercell."}, "notes": ["Each mass is that of one parabolic band with as many holes and the same conductivity or Seebeck coefficient.", "While one sign of carrier conducts, the coefficient depends on how the relaxation time changes with energy, and not on its length. The second set of values has scattering in proportion to the density of states, which in doped crystals missed measurements by more, nearly always falling short, and sometimes had the wrong sign.", "The highest power factor is sought among the dopings of 10¹⁷ to 10²¹ per cm³ that give the coefficient the carriers' own sign, and leave the Fermi level within 0.5 eV of the gap.", "Doping only moves the Fermi level in the static crystal's bands, which is crude at 10²¹ per cm³. Phonon drag and polarons are left out, and whether the crystal can be so doped or so heated isn't calculated.", "The remaining notes are on the crystal's structure and ground state.", "In our tests on compounds of Rh, Ir, Pd, Pt or Au with oxygen or a halogen, the gap in r²SCAN+rVV10 was typically 30 to 50% narrower than HSE06's, which may itself be too wide."], "caution": "Some of these results are doubtful; see the notes after them.", "structure": {"cell": {"a": 11.287, "b": 6.633, "c": 9.571, "beta": 108.74}, "sites": [["Tl", "4i", 0.3983, 0, 0.1663], ["Hg", "4i", 0.134, 0, 0.4029], ["Pd", "2a", 0, 0, 0], ["Cl", "4i", 0.0849, 0, 0.6959], ["Cl", "4i", 0.3517, 0, 0.5068], ["Cl", "8j", 0.138, 0.2431, 0.1305]], "relaxed_in": "r²SCAN+rVV10", "starting_structure": "a measured one from the Crystallography Open Database"}, "values": {"net_doping_per_cm3": [1e+18, 1e+19, 1e+20, 1e+21], "seebeck_coefficient_microvolt_per_K": {"300 K": [619, 420, 221, 36], "600 K": [670, 471, 272, 80], "900 K": [708, 509, 311, 118]}, "seebeck_coefficient_with_scattering_by_density_of_states_microvolt_per_K": {"300 K": [609, 411, 212, -21], "600 K": [644, 445, 244, 30], "900 K": [673, 474, 275, 70]}, "seebeck_coefficient_by_axis_microvolt_per_K": {"best conducting": {"300 K": [619, 420, 220, 27], "600 K": [663, 464, 265, 65], "900 K": [696, 497, 299, 100]}, "second": {"300 K": [631, 433, 235, 83], "600 K": [711, 513, 316, 140], "900 K": [762, 564, 366, 178]}, "third": {"300 K": [null, null, null, 107], "600 K": [null, null, null, 154], "900 K": [771, 572, 376, 186]}}, "conductivity_over_relaxation_time_1e18_per_ohm_m_s": {"300 K": [0.024, 0.24, 2.4, 19], "600 K": [0.02, 0.2, 2.0, 14], "900 K": [0.015, 0.15, 1.4, 11]}, "conductivity_over_relaxation_time_by_axis_1e18_per_ohm_m_s": {"best conducting": {"300 K": [0.063, 0.64, 6.5, 48], "600 K": [0.053, 0.52, 5.1, 35], "900 K": [0.036, 0.36, 3.5, 25]}, "second": {"300 K": [0.0071, 0.071, 0.74, 7.8], "600 K": [0.0074, 0.074, 0.75, 7.2], "900 K": [0.0067, 0.067, 0.67, 6.2]}, "third": {"300 K": [null, null, null, 1.2], "600 K": [null, null, null, 1.1], "900 K": [0.00097, 0.0097, 0.097, 0.94]}}, "fermi_level_below_the_valence_band_top_eV": {"300 K": [-0.13, -0.06, 0.0, 0.14], "600 K": [-0.3, -0.18, -0.06, 0.11], "900 K": [-0.5, -0.32, -0.14, 0.07]}, "conductivity_mass_in_electron_masses": {"300 K": [1.2, 1.2, 1.2, 1.5], "600 K": [1.4, 1.4, 1.4, 2.0], "900 K": [1.9, 1.9, 2.0, 2.6]}, "seebeck_mass_in_electron_masses": {"300 K": [2.6, 2.6, 2.5, 1.2], "600 K": [2.0, 2.0, 1.9, 1.4], "900 K": [1.8, 1.7, 1.7, 1.5]}, "highest_power_factor_over_relaxation_time_1e10_W_per_m_K2_s": {"300 K": 13, "600 K": 18, "900 K": 19}, "doping_at_that_power_factor_per_cm3": {"300 K": 2e+20, "600 K": 3e+20, "900 K": 4e+20}, "seebeck_coefficient_at_that_power_factor_microvolt_per_K": {"300 K": 174, "600 K": 189, "900 K": 193}, "gap_of_these_bands_eV": 2.91}, "ground_state": {"method": "r²SCAN+rVV10", "program": "dft", "energy_above_hull_meV_per_atom": 0, "magnetic_order": "none"}, "notes_on_the_results": {"notes": ["The bands are r²SCAN's, corrected by a fit to HSE06's own levels at 48 k-points. Near the edges the fit misses a point that is left out of it by about 15 meV, on average.", "The bands have a gap of 2.91 eV, against a gap of 1.79 eV in r²SCAN with spin–orbit coupling.", "Within 0.3 eV of their top, the valence bands have maxima at the zone-boundary point k = (1, 0, 0) (one valley) and at a point near k = (0.99, 0.35, −0.5) (2 valleys, 0.24 eV lower). Here k is in the reciprocal axes of the conventional cell. Valleys with a barrier of under 15 meV between them count as one. Where two bands cross, the interpolation can make the crossing look like a valley.", "The sums count the calculated bands' states within 1.2 eV of the band edges, with BoltzTraP2's limit on the Fermi function's argument (fd._FD_XMAX) set to 60. For the second set, our script finds the mean squared velocity at each energy in bins of 0.005 meV, on up to eight randomly shifted k-meshes.", "BoltzTraP2 interpolated the bands from 1,289 k-points that symmetry leaves distinct, and misses further points near the edges by about 1 meV. The crystal's lattice planes lie up to 9.1 Å apart, so each k-point near a band edge was put on a line of 16 across the zone, at right angles to those planes. As a check, the sums were repeated with lines of half as many, and with a Fourier series that is smoother from one line to the next, each time with other random shifts. That changes the given tables of Seebeck coefficients and conductivities by 2% or less, with a coefficient's size taken as at least 86 μV/K and at most 500. The values along an axis are null wherever it conducts under 2% as well as the best, since the fit's errors of a few meV can exceed the bands' own dispersion along it.", "The values without an axis are for grains of all orientations side by side. In so low a symmetry the axes are the conductivity's principal ones, which are found anew at each doping and temperature. It can conduct under 5% as well along the third as it does at best, so the coefficient there is of little use."]}, "run_times": {"this_property": ["r²SCAN single point, 2 runs (13 atoms): 12 s (30 k-points) and 29 s (120 k-points) on 4 vCPUs (AMD EPYC).", "r²SCAN single point with band energies, 2 runs (13 atoms, 30 k-points): 9 s (bands at 78 k-points) and 12 s (bands at 49 k-points) on 16 vCPUs (AMD EPYC).", "r²SCAN+SOC single point with band energies, 9 runs (13 atoms, 30 k-points): from 11 s (bands at 5 k-points) to 39 s (bands at 86 k-points) on 16 vCPUs (AMD EPYC), summing to 3.9 min.", "Gaussian-process model of a hybrid's correction to the bands, 4 runs: 1 to 2 s each on 4 vCPUs (AMD EPYC), summing to 6 s.", "HSE06+SOC single point with band energies, 3 runs (13 atoms, 15 k-points, light settings): from 64 s (bands at 12 k-points) to 91 s (bands at 18 k-points) on 32 vCPUs (AMD EPYC), summing to 3.8 min.", "r²SCAN+SOC single point with band energies, 9 runs (13 atoms, 30 k-points): from 38 s (bands at 102 k-points) to 1.9 min (bands at 103 k-points) on 16 vCPUs (Intel Xeon), summing to 13 min.", "BoltzTraP2, band interpolation and Boltzmann transport, 3 runs (13 atoms, 10 bands): from 33 s to 50 s (both of those: 1,289 irreducible k-points) on 4 vCPUs (AMD EPYC), summing to 2.0 min.", "BoltzTraP2, band interpolation and search for valleys (13 atoms, 10 bands, 372 irreducible k-points): 12 s on 4 vCPUs (AMD EPYC).", "Together these used 6.8 vCPU-hours."]}}